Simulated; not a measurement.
{"formula": "SrPdO2", "space_group": "Cmcm", "property": "band gap under pressure", "method": {"name": "r²SCAN, from cells of slightly less and more volume with the shape and atoms relaxed, at 0 K", "program": "dft", "known_error": "In our tests of r²SCAN on nine mostly stiff crystals without moments, the gap's dE/d ln V was on average 1.0 eV from the measured one and its dE/dP 7 meV per GPa, though a soft crystal's error per GPa can be many times that."}, "caution": "Some of these results are doubtful; see the notes after them.", "values": {"gap_slope_with_pressure_meV_per_GPa": -59.5, "gap_slope_with_log_volume_eV": 4.25, "least_direct_gap_slope_with_log_volume_eV": 3.51, "hydrostatic_bulk_modulus_GPa": 71.5}, "structure": {"cell": {"a": 5.69, "b": 8.402, "c": 5.293}, "sites": [["Sr", "4c", 0, 0.3491, 0.25], ["Pd", "4a", 0, 0, 0], ["O", "8g", 0.2378, 0.0911, 0.25]], "relaxed_in": "r²SCAN", "starting_structure": "a calculated one from the Alexandria database"}, "ground_state": {"method": "r²SCAN", "program": "dft", "energy_above_hull_meV_per_atom": 119, "band_gap_eV": 0.98, "magnetic_order": "none"}, "notes_on_the_results": {"notes": ["With 2% less and more volume (steps of 0.02 in ln V), and the shape and atoms relaxed, the pressure changes by +1.51 and −1.35 GPa, which is a bulk modulus of 71.5 GPa. Each 1% of volume changes a by 0.38%, b by 0.15% and c by 0.47%.", "The r²SCAN gap changes by −86 meV when squeezed and by +84 meV when stretched, so dE/d ln V is 4.25 eV and dE/dP is −59.5 meV per GPa.", "The least direct gap changes by −71 meV when squeezed and by +69 meV when stretched, so its dE/d ln V is 3.51 eV and its dE/dP is −49.1 meV per GPa.", "In this method a strain lowers the structure's energy, so it is mechanically unstable, and these results are for it with its symmetry kept.", "The remaining notes are on the crystal's structure and ground state.", "In our tests on compounds of Rh, Ir, Pd, Pt or Au with oxygen or a halogen, so narrow a gap in r²SCAN was typically 45 to 65% narrower than HSE06's, which may itself be too wide."]}, "run_times": {"this_property": ["r²SCAN relaxation in a fixed cell, 6 runs (8 atoms, 300 k-points): from 5 s (2 steps) to 15 s (4 steps) on 16 vCPUs (Intel Xeon), summing to 54 s.", "r²SCAN single point with band energies, 3 runs (8 atoms, bands at 61 k-points): from 14 s (72 k-points) to 17 s (180 k-points) on 4 vCPUs (Intel Xeon), summing to 45 s.", "Together these used 17 vCPU-minutes."]}}